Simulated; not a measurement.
{"formula": "ThPtIn", "space_group": "P-62m", "property": "surface energy and work function", "of": {"face": "(1 0 -1 0)", "termination": "Th, with Pt at 0.53 Å beneath it as cut"}, "method": {"name": "r²SCAN on a slab", "program": "dft", "known_error": "In our r²SCAN tests, work functions were 0.2 eV too low on average and up to 0.7 (37 faces of 16 crystals), and five elements' mean surface energies within 21% of measurement; compounds' are untested."}, "notes": ["The surface stress is rough: in our test on one face of a metal, it went from 0.8 to 1.9 N/m with the mesh and the thickness.", "The cut breaks 12.6 Th–In (3.32 Å), 12.6 Th–Pt (3.10 Å), 12.6 Th–Th (3.97 Å) and 6.3 Pt–In (2.92 Å) bonds per nm², for the two new faces together.", "The slab is bare and stoichiometric. A learned potential (PET-OMat) chose its cut and starting positions, from which r²SCAN relaxed it. A reconstruction may have been missed, and no other thickness was tried.", "The values leave out spin–orbit coupling."], "structure": {"cell": {"a": 7.599, "c": 4.191}, "sites": [["Th", "3f", 0.4133, 0, 0], ["Pt", "1a", 0, 0, 0], ["Pt", "2d", "1/3", "2/3", 0.5], ["In", "3g", 0.753, 0, 0.5]], "relaxed_in": "r²SCAN", "starting_structure": "a calculated one from the Open Quantum Materials Database", "slab": {"atoms": 18, "thickness_A": 13.2, "surface_cell": {"a": 4.19, "b": 7.6, "gamma": 90.0}}}, "values": {"surface_energy_J_per_m2": 1.47, "work_function_eV": 3.19, "tensile_surface_stress_averaged_over_directions_N_per_m": 1.7, "outer_atoms_move_out_from_slab_middle_A": {"Th": -0.23}}, "ground_state": {"method": "r²SCAN", "program": "dft", "energy_above_hull_meV_per_atom": 0, "magnetic_order": "none"}, "notes_on_the_results": {"notes": ["Another cut of this face gives 1.41 J/m², as the mean of its two sides."]}, "run_times": {"this_property": ["The learned potential PET-OMat, first guess at the structure, which DFT may not use (9 atoms): 8 s on 4 vCPUs (AMD EPYC).", "The learned potential PET-OMat, screening and relaxations of candidate slabs, 3 runs (at most 112 atoms): from 17 s (1 face) to 3.1 min (11 faces) on 16 vCPUs (AMD EPYC), summing to 4.1 min.", "r²SCAN relaxation in a fixed cell, 4 runs (cell with vacuum): from 3.9 min (18 atoms, 45 k-points, 5 steps) to 13 min (36 atoms, 25 k-points, 5 steps) on 16 vCPUs, summing to 26 min.", "r²SCAN single point, 4 runs (cell with vacuum): from 77 s (27 atoms, 64 k-points) to 3.5 min (36 atoms, 49 k-points) on 16 vCPUs, summing to 8.2 min.", "r²SCAN single point, 3 runs (9 atoms): from 69 s (1,024 k-points) to 3.7 min (1,040 k-points) on 4 vCPUs, summing to 6.7 min.", "Together these used 11 vCPU-hours.", "These runs were for 4 cuts of its faces together."]}}